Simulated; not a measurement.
{"formula": "BaZn3", "space_group": "P6_3/mmc", "property": "electric field gradients and quadrupole couplings", "method": {"name": "r²SCAN", "program": "dft", "known_error": "In our tests on 74 crystals, 83 quadrupole couplings of various elements lay typically 10% from the measured ones, and within 25% four times in five, though small ones can be far off."}, "notes": ["The gradients are for atoms at rest. Vzz is the tensor's principal value of largest size. A coupling is the size of eQVzz/h, for the isotope's tabulated quadrupole moment Q (Stone, IAEA, INDC(NDS)-0833, 2021)."], "caution": "Some of these results are doubtful; see the notes after them.", "values": {"sites": {"Ba": {"Vzz_1e21_V_per_m2": 9.55, "asymmetry": 0.0, "isotope": "137Ba", "quadrupole_coupling_size_MHz": 54.5, "highest_NQR_line_MHz": 27.2}, "Zn": {"Vzz_1e21_V_per_m2": -1.71, "asymmetry": 0.44, "Vzz_axis": "along c", "isotope": "67Zn", "quadrupole_coupling_size_MHz": 5.05, "highest_NQR_line_MHz": 1.46}}}, "structure": {"cell": {"a": 7.473, "c": 4.249}, "sites": [["Ba", "2c", "1/3", "2/3", 0.25], ["Zn", "6h", 0.8816, 0.7632, 0.25]], "relaxed_in": "r²SCAN", "starting_structure": "a calculated one from the Alexandria database"}, "ground_state": {"method": "r²SCAN", "program": "dft", "energy_above_hull_meV_per_atom": 59, "magnetic_order": "none"}, "notes_on_the_results": {"notes": ["At Ba, a coarser mesh of k-points may change the gradient by up to a quarter, or by 0.04 × 10²¹ V/m² where it is small.", "The remaining notes are on the crystal's structure and ground state.", "Another structure of this formula, one from OQMD in space group Pmmn, lies 37 meV per atom below the crystal."]}, "run_times": {"this_property": ["r²SCAN single point with electric field gradients (8 atoms, 2,299 k-points): 14 s on 16 vCPUs (Intel Xeon).", "r²SCAN single point with electric field gradients (8 atoms, 1,215 k-points): 16 s on 4 vCPUs (AMD EPYC).", "Together these used 4.8 vCPU-minutes."]}}